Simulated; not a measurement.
{"formula": "GeICl", "space_group": "Pnma", "property": "Bader charges", "method": {"name": "r²SCAN+rVV10, with Bader's analysis of the density", "program": "our DFT code", "known_error": "In our tests on over 100 crystals, our DFT code's and VASP's mean charges of an element differed by 0.01 e in the median, and by about 0.3 e at most, in perchlorates, where our DFT code's match a calculation with all the electrons."}, "notes": ["A Bader charge is not an oxidation state: in a salt it's usually smaller, and in an alloy it also counts how the atoms share the space.", "Our own script averages the atoms' charges, and gives any maximum of the density on a bond between two like atoms of a non-metal or metalloid to those atoms.", "The values leave out spin–orbit coupling.", "The remaining notes are on the crystal's structure and ground state.", "The gap of a halide in r²SCAN+rVV10 is typically 25 to 35% too narrow, by our tests.", "With spin–orbit coupling a gap in r²SCAN+rVV10 is usually too narrow, so it needn't be nearer the real one than the gap without."], "values": {"mean_charges_e": {"Ge": 0.96, "I": -0.35, "Cl": -0.61}, "mean_basin_volumes_Å3": {"Ge": 20.4, "I": 42.6, "Cl": 27.6}}, "structure": {"cell": {"a": 8.578, "b": 4.091, "c": 10.33}, "sites": [["Ge", "4c", 0.0917, 0.25, 0.1559], ["I", "4c", 0.0118, 0.25, 0.6728], ["Cl", "4c", 0.3509, 0.25, 0.4484]], "relaxed_in": "r²SCAN+rVV10", "starting_structure": "a calculated one from the Alexandria database"}, "ground_state": {"method": "r²SCAN+rVV10", "program": "our DFT code", "energy_above_hull_meV_per_atom": 17, "magnetic_order": "none"}, "run_times": {"this_property": ["Our DFT code, r²SCAN+rVV10 single point with Bader charges (12 atoms, 120 k-points): 45 s on 4 vCPUs (Intel Xeon)."]}}